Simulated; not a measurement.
{"formula": "YCdZn", "space_group": "P-62m", "property": "orbital make-up of the electronic states", "method": {"name": "r²SCAN, with Löwdin's projections of the states", "program": "our DFT code", "known_error": "In our tests on 61 crystals, our DFT code and VASP agreed within 0.05 eV on a centre and 1 point on a share nine times in ten, but another choice of orbitals often changes a share by 10 to 60% of itself, and typically moves a centre by 0.1 eV, or by 0.3 for an early metal's d and 0.7 for a metal's p."}, "notes": ["Our DFT code projects the states on free atoms' orbitals, made orthogonal by Löwdin's method, and our own script averages over energy, so counts and shares are approximate.", "A shell's centre is the mean energy of the middle 80% of its filled states, over all its element's atoms, and its marks are the means around their 10% and 90% points. Its count includes its share of the bonds, so a formally empty shell has one too.", "In our tests against measurement (in arXiv:1505.05245 and arXiv:2007.11150), r²SCAN put the d states of Zn and Cd 1.6 to 3.2 eV too high.", "Energies are from the Fermi level, and states are counted down to −17 eV. A shell may have gaps between its marks, so its centre is a mean and needn't be a level. Weight in a distant band can pull a mark far out, and the centre too.", "Densities of states are of both spins, and are converged to about 5%, except beside narrow peaks and in dips. Those at the Fermi level are averaged over about 0.1 eV, so beside a steep edge they take in its tail.", "The rest of the states lies in shells that aren't named, such as most elements' outer s, or in no orbital, as between the atoms. Most metals' empty p shells aren't projected on, so their neighbours' counts and shares take in part of that weight.", "The d shell of Y is wide enough to take in part of the neighbours' states, so its weight in the filled states and at the Fermi level can be too high."], "structure": {"cell": {"a": 7.525, "c": 4.004}, "sites": [["Y", "3f", 0.4105, 0, 0], ["Cd", "3g", 0.7454, 0, 0.5], ["Zn", "1a", 0, 0, 0], ["Zn", "2d", "1/3", "2/3", 0.5]], "relaxed_in": "r²SCAN", "starting_structure": "a calculated one from the Open Quantum Materials Database"}, "values": {"filled_shells": {"Y 4d": {"electrons_per_atom": 2.6, "centre_eV": -1.65, "lower_mark_eV": -5.2, "upper_mark_eV": -0.2}, "Cd 4d": {"electrons_per_atom": 9.9, "centre_eV": -9.01, "lower_mark_eV": -9.3, "upper_mark_eV": -8.7}, "Zn 3d": {"electrons_per_atom": 9.9, "centre_eV": -7.26, "lower_mark_eV": -7.5, "upper_mark_eV": -7.1}}, "states_at_the_fermi_level_per_eV_per_atom": 0.58, "mean_states_per_eV_per_atom_in_ranges_from_the_fermi_level": {"−1.5 to 0 eV": 0.61, "−0.3 to 0 eV": 0.68, "0 to 0.3 eV": 0.44, "0 to 1.5 eV": 0.51}, "shares_at_the_fermi_level_percent": {"Y 4d": 66, "Cd 4d": 1, "Zn 3d": 1, "the rest": 33}, "states_at_the_fermi_level_per_eV_per_atom_of_its_element": {"Y 4d": 1.15, "Cd 4d": 0.011, "Zn 3d": 0.009}}, "ground_state": {"method": "r²SCAN", "program": "our DFT code", "energy_above_hull_meV_per_atom": 0, "magnetic_order": "none"}, "notes_on_the_results": {"notes": ["Within 1.5 eV of the Fermi level the density of states, per eV and atom and averaged over about 0.1 eV, is highest (0.82) at +1.40 eV. Within 1.5 eV of the Fermi level it is lowest (0.31) at +0.60 eV."]}, "run_times": {"this_property": ["Our DFT code, r²SCAN single point with density of states (9 atoms, 324 k-points, 1,600-point k-mesh for the density of states): 28 s on 16 vCPUs (Intel Xeon)."]}}